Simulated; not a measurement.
{"series": "on α-cristobalite SiO₂(101) with 4.9 single silanols per nm²: first GeMe₄ binds at O–H and loses Me as CH₄; and in this step HY replaces the grafted group's Me with Y, releasing CH₄", "what_changes": "the molecule HY", "about": "These values are gathered from the members' own records, and the series may have further members that aren't given here. A pair of members is compared in the methods that have both. The methods disagree on it if two put it in opposite orders, each by more than any stated margin, and it's otherwise too close to tell if one is within that margin. Signs are counted likewise. A percentage is null where the mean size is within the margin. Agreement between methods doesn't show that they're right.", "quantities": [{"quantity": "the barrier from the lowest earlier minimum on the surface to the saddle, in eV", "methods_and_checks": ["Plane-wave PAW DFT on slabs in VASP 6.6.1, with no zero-point terms. A learned potential proposed the structures, r²SCAN+rVV10 converged them, and any other method is a single point on those. This sort of step missed our check against measurements. Against 4 measured apparent activation energies, of silanes with silica's OH and of water with Al–CH₃, with zero-point terms added, r²SCAN+rVV10 was off by 0.27 eV on average (31% of their mean size), and too low in 2. On the same structures the error was 0.26 eV (30%) in HSE06-D3(BJ), 0.28 eV (33%) in rev-vdW-DF2, 0.48 eV (56%) in RPBE. Of 5 differences over 0.3 eV between those cases, r²SCAN+rVV10 had the right sign in 3, and was off by 0.45 eV (55%) on average. One reference was measured in supercritical CO₂, and one is our slope through two measured rates. No barrier of a metal precursor, or on a nitride, was checked. As a rough test of energies, one molecule's ligand exchanges in r²SCAN+rVV10 released this share of a whole cycle's measured heat, which includes the film's condensation: 72% for Al₂O₃. These checks, and any counts of repeated searches, are from calculations in our DFT code, another code. On our DFT code's structures for 81 cases, VASP's barriers and energies differed from that code's by a mean 0.016 eV in r²SCAN+rVV10 (1.4% of their mean size), by 0.009 eV or less in HSE06-D3(BJ) and RPBE (under 1%), and by 0.031 eV in rev-vdW-DF2 (3%). In the 38 quickest of 64 cases that were repeated whole, r²SCAN+rVV10's values differed by a median 0.013 eV (1%). But three of those searches ended with another path or site, and had values up to fourfold, or 1.5 eV, apart. RPBE has no dispersion term, so can put a state that dispersion binds, as it does a large adsorbed molecule, far too high. The methods' agreement is therefore also counted without it. A value “on a cluster” is a hybrid's on the slab, corrected to the named method on a cluster that is cut from it, and so isn't independent of that hybrid's."], "members": [{"member": "H₂O", "r²SCAN+rVV10": 2.1, "CCSD(T) on a cluster": 2.4, "HSE06-D3(BJ)": 2.22, "rev-vdW-DF2": 2.04, "RPBE": 2.01, "ωB97M-V on a cluster": 2.28}, {"member": "NH₃", "r²SCAN+rVV10": 2.29, "CCSD(T) on a cluster": 2.69, "HSE06-D3(BJ)": 2.52, "rev-vdW-DF2": 2.29, "RPBE": 2.66, "ωB97M-V on a cluster": 2.54}], "agreement": {"margin": 0.03, "all methods but CCSD(T) on a cluster and RPBE and ωB97M-V on a cluster": {"on_each_member's_sign": {"agree": 2, "disagree": 0}, "on_each_pair's_order": {"agree": 1, "disagree": 0}}, "all methods": {"on_each_member's_sign": {"agree": 2, "disagree": 0}, "on_each_pair's_order": {"agree": 1, "disagree": 0}}, "HSE06-D3(BJ) against r²SCAN+rVV10": {"on_each_member's_sign": {"agree": 2, "disagree": 0}, "on_each_pair's_order": {"agree": 1, "disagree": 0}, "mean_difference": 0.175, "mean_absolute_difference_as_percent_of_the_mean_size": 8.0, "mean_absolute_difference_in_changes_between_members_as_percent_of_their_mean_size": 57.9}, "rev-vdW-DF2 against r²SCAN+rVV10": {"on_each_member's_sign": {"agree": 2, "disagree": 0}, "on_each_pair's_order": {"agree": 1, "disagree": 0}, "mean_difference": -0.03, "mean_absolute_difference_as_percent_of_the_mean_size": 1.4, "mean_absolute_difference_in_changes_between_members_as_percent_of_their_mean_size": 31.6}, "CCSD(T) on a cluster against r²SCAN+rVV10": {"on_each_member's_sign": {"agree": 2, "disagree": 0}, "on_each_pair's_order": {"agree": 1, "disagree": 0}, "mean_difference": 0.35, "mean_absolute_difference_as_percent_of_the_mean_size": 15.9, "mean_absolute_difference_in_changes_between_members_as_percent_of_their_mean_size": 52.6}, "RPBE against r²SCAN+rVV10": {"on_each_member's_sign": {"agree": 2, "disagree": 0}, "on_each_pair's_order": {"agree": 1, "disagree": 0}, "mean_difference": 0.14, "mean_absolute_difference_as_percent_of_the_mean_size": 10.5, "mean_absolute_difference_in_changes_between_members_as_percent_of_their_mean_size": 242.1}, "ωB97M-V on a cluster against r²SCAN+rVV10": {"on_each_member's_sign": {"agree": 2, "disagree": 0}, "on_each_pair's_order": {"agree": 1, "disagree": 0}, "mean_difference": 0.215, "mean_absolute_difference_as_percent_of_the_mean_size": 9.8, "mean_absolute_difference_in_changes_between_members_as_percent_of_their_mean_size": 36.8}}}, {"quantity": "the largest rise on the whole way from the reactants to the products, any desorption included, in eV", "methods_and_checks": ["Plane-wave PAW DFT on slabs in VASP 6.6.1, with no zero-point terms. A learned potential proposed the structures, r²SCAN+rVV10 converged them, and any other method is a single point on those. This sort of step missed our check against measurements. Against 4 measured apparent activation energies, of silanes with silica's OH and of water with Al–CH₃, with zero-point terms added, r²SCAN+rVV10 was off by 0.27 eV on average (31% of their mean size), and too low in 2. On the same structures the error was 0.26 eV (30%) in HSE06-D3(BJ), 0.28 eV (33%) in rev-vdW-DF2, 0.48 eV (56%) in RPBE. Of 5 differences over 0.3 eV between those cases, r²SCAN+rVV10 had the right sign in 3, and was off by 0.45 eV (55%) on average. One reference was measured in supercritical CO₂, and one is our slope through two measured rates. No barrier of a metal precursor, or on a nitride, was checked. As a rough test of energies, one molecule's ligand exchanges in r²SCAN+rVV10 released this share of a whole cycle's measured heat, which includes the film's condensation: 72% for Al₂O₃. These checks, and any counts of repeated searches, are from calculations in our DFT code, another code. On our DFT code's structures for 81 cases, VASP's barriers and energies differed from that code's by a mean 0.016 eV in r²SCAN+rVV10 (1.4% of their mean size), by 0.009 eV or less in HSE06-D3(BJ) and RPBE (under 1%), and by 0.031 eV in rev-vdW-DF2 (3%). In the 38 quickest of 64 cases that were repeated whole, r²SCAN+rVV10's values differed by a median 0.013 eV (1%). But three of those searches ended with another path or site, and had values up to fourfold, or 1.5 eV, apart. RPBE has no dispersion term, so can put a state that dispersion binds, as it does a large adsorbed molecule, far too high. The methods' agreement is therefore also counted without it. A value “on a cluster” is a hybrid's on the slab, corrected to the named method on a cluster that is cut from it, and so isn't independent of that hybrid's."], "members": [{"member": "H₂O", "r²SCAN+rVV10": 2.1, "CCSD(T) on a cluster": 2.4, "HSE06-D3(BJ)": 2.22, "rev-vdW-DF2": 2.04, "RPBE": 2.01, "ωB97M-V on a cluster": 2.28}, {"member": "NH₃", "r²SCAN+rVV10": 2.29, "CCSD(T) on a cluster": 2.69, "HSE06-D3(BJ)": 2.52, "rev-vdW-DF2": 2.29, "RPBE": 2.66, "ωB97M-V on a cluster": 2.54}], "agreement": {"margin": 0.03, "all methods but CCSD(T) on a cluster and RPBE and ωB97M-V on a cluster": {"on_each_member's_sign": {"agree": 2, "disagree": 0}, "on_each_pair's_order": {"agree": 1, "disagree": 0}}, "all methods": {"on_each_member's_sign": {"agree": 2, "disagree": 0}, "on_each_pair's_order": {"agree": 1, "disagree": 0}}, "HSE06-D3(BJ) against r²SCAN+rVV10": {"on_each_member's_sign": {"agree": 2, "disagree": 0}, "on_each_pair's_order": {"agree": 1, "disagree": 0}, "mean_difference": 0.175, "mean_absolute_difference_as_percent_of_the_mean_size": 8.0, "mean_absolute_difference_in_changes_between_members_as_percent_of_their_mean_size": 57.9}, "rev-vdW-DF2 against r²SCAN+rVV10": {"on_each_member's_sign": {"agree": 2, "disagree": 0}, "on_each_pair's_order": {"agree": 1, "disagree": 0}, "mean_difference": -0.03, "mean_absolute_difference_as_percent_of_the_mean_size": 1.4, "mean_absolute_difference_in_changes_between_members_as_percent_of_their_mean_size": 31.6}, "CCSD(T) on a cluster against r²SCAN+rVV10": {"on_each_member's_sign": {"agree": 2, "disagree": 0}, "on_each_pair's_order": {"agree": 1, "disagree": 0}, "mean_difference": 0.35, "mean_absolute_difference_as_percent_of_the_mean_size": 15.9, "mean_absolute_difference_in_changes_between_members_as_percent_of_their_mean_size": 52.6}, "RPBE against r²SCAN+rVV10": {"on_each_member's_sign": {"agree": 2, "disagree": 0}, "on_each_pair's_order": {"agree": 1, "disagree": 0}, "mean_difference": 0.14, "mean_absolute_difference_as_percent_of_the_mean_size": 10.5, "mean_absolute_difference_in_changes_between_members_as_percent_of_their_mean_size": 242.1}, "ωB97M-V on a cluster against r²SCAN+rVV10": {"on_each_member's_sign": {"agree": 2, "disagree": 0}, "on_each_pair's_order": {"agree": 1, "disagree": 0}, "mean_difference": 0.215, "mean_absolute_difference_as_percent_of_the_mean_size": 9.8, "mean_absolute_difference_in_changes_between_members_as_percent_of_their_mean_size": 36.8}}}, {"quantity": "the saddle's energy from the gas, in eV", "methods_and_checks": ["Plane-wave PAW DFT on slabs in VASP 6.6.1, with no zero-point terms. A learned potential proposed the structures, r²SCAN+rVV10 converged them, and any other method is a single point on those. This sort of step missed our check against measurements. Against 4 measured apparent activation energies, of silanes with silica's OH and of water with Al–CH₃, with zero-point terms added, r²SCAN+rVV10 was off by 0.27 eV on average (31% of their mean size), and too low in 2. On the same structures the error was 0.26 eV (30%) in HSE06-D3(BJ), 0.28 eV (33%) in rev-vdW-DF2, 0.48 eV (56%) in RPBE. Of 5 differences over 0.3 eV between those cases, r²SCAN+rVV10 had the right sign in 3, and was off by 0.45 eV (55%) on average. One reference was measured in supercritical CO₂, and one is our slope through two measured rates. No barrier of a metal precursor, or on a nitride, was checked. As a rough test of energies, one molecule's ligand exchanges in r²SCAN+rVV10 released this share of a whole cycle's measured heat, which includes the film's condensation: 72% for Al₂O₃. These checks, and any counts of repeated searches, are from calculations in our DFT code, another code. On our DFT code's structures for 81 cases, VASP's barriers and energies differed from that code's by a mean 0.016 eV in r²SCAN+rVV10 (1.4% of their mean size), by 0.009 eV or less in HSE06-D3(BJ) and RPBE (under 1%), and by 0.031 eV in rev-vdW-DF2 (3%). In the 38 quickest of 64 cases that were repeated whole, r²SCAN+rVV10's values differed by a median 0.013 eV (1%). But three of those searches ended with another path or site, and had values up to fourfold, or 1.5 eV, apart. RPBE has no dispersion term, so can put a state that dispersion binds, as it does a large adsorbed molecule, far too high. The methods' agreement is therefore also counted without it. A value “on a cluster” is a hybrid's on the slab, corrected to the named method on a cluster that is cut from it, and so isn't independent of that hybrid's."], "members": [{"member": "H₂O", "r²SCAN+rVV10": 1.36, "CCSD(T) on a cluster": 1.74, "HSE06-D3(BJ)": 1.55, "rev-vdW-DF2": 1.38, "RPBE": 1.76, "ωB97M-V on a cluster": 1.6}, {"member": "NH₃", "r²SCAN+rVV10": 1.59, "CCSD(T) on a cluster": 2.07, "HSE06-D3(BJ)": 1.84, "rev-vdW-DF2": 1.62, "RPBE": 2.33, "ωB97M-V on a cluster": 1.92}], "agreement": {"margin": 0.03, "all methods but CCSD(T) on a cluster and RPBE and ωB97M-V on a cluster": {"on_each_member's_sign": {"agree": 2, "disagree": 0}, "on_each_pair's_order": {"agree": 1, "disagree": 0}}, "all methods": {"on_each_member's_sign": {"agree": 2, "disagree": 0}, "on_each_pair's_order": {"agree": 1, "disagree": 0}}, "HSE06-D3(BJ) against r²SCAN+rVV10": {"on_each_member's_sign": {"agree": 2, "disagree": 0}, "on_each_pair's_order": {"agree": 1, "disagree": 0}, "mean_difference": 0.22, "mean_absolute_difference_as_percent_of_the_mean_size": 14.9, "mean_absolute_difference_in_changes_between_members_as_percent_of_their_mean_size": 26.1}, "rev-vdW-DF2 against r²SCAN+rVV10": {"on_each_member's_sign": {"agree": 2, "disagree": 0}, "on_each_pair's_order": {"agree": 1, "disagree": 0}, "mean_difference": 0.025, "mean_absolute_difference_as_percent_of_the_mean_size": 1.7, "mean_absolute_difference_in_changes_between_members_as_percent_of_their_mean_size": 4.3}, "CCSD(T) on a cluster against r²SCAN+rVV10": {"on_each_member's_sign": {"agree": 2, "disagree": 0}, "on_each_pair's_order": {"agree": 1, "disagree": 0}, "mean_difference": 0.43, "mean_absolute_difference_as_percent_of_the_mean_size": 29.2, "mean_absolute_difference_in_changes_between_members_as_percent_of_their_mean_size": 43.5}, "RPBE against r²SCAN+rVV10": {"on_each_member's_sign": {"agree": 2, "disagree": 0}, "on_each_pair's_order": {"agree": 1, "disagree": 0}, "mean_difference": 0.57, "mean_absolute_difference_as_percent_of_the_mean_size": 38.6, "mean_absolute_difference_in_changes_between_members_as_percent_of_their_mean_size": 147.8}, "ωB97M-V on a cluster against r²SCAN+rVV10": {"on_each_member's_sign": {"agree": 2, "disagree": 0}, "on_each_pair's_order": {"agree": 1, "disagree": 0}, "mean_difference": 0.285, "mean_absolute_difference_as_percent_of_the_mean_size": 19.3, "mean_absolute_difference_in_changes_between_members_as_percent_of_their_mean_size": 39.1}}}, {"quantity": "the adsorption energy, in eV", "methods_and_checks": ["Plane-wave PAW DFT on slabs in VASP 6.6.1, with no zero-point terms. A learned potential proposed the structures, r²SCAN+rVV10 converged them, and any other method is a single point on those. This sort of step missed our check against measurements. Against 4 measured apparent activation energies, of silanes with silica's OH and of water with Al–CH₃, with zero-point terms added, r²SCAN+rVV10 was off by 0.27 eV on average (31% of their mean size), and too low in 2. On the same structures the error was 0.26 eV (30%) in HSE06-D3(BJ), 0.28 eV (33%) in rev-vdW-DF2, 0.48 eV (56%) in RPBE. Of 5 differences over 0.3 eV between those cases, r²SCAN+rVV10 had the right sign in 3, and was off by 0.45 eV (55%) on average. One reference was measured in supercritical CO₂, and one is our slope through two measured rates. No barrier of a metal precursor, or on a nitride, was checked. As a rough test of energies, one molecule's ligand exchanges in r²SCAN+rVV10 released this share of a whole cycle's measured heat, which includes the film's condensation: 72% for Al₂O₃. These checks, and any counts of repeated searches, are from calculations in our DFT code, another code. On our DFT code's structures for 81 cases, VASP's barriers and energies differed from that code's by a mean 0.016 eV in r²SCAN+rVV10 (1.4% of their mean size), by 0.009 eV or less in HSE06-D3(BJ) and RPBE (under 1%), and by 0.031 eV in rev-vdW-DF2 (3%). In the 38 quickest of 64 cases that were repeated whole, r²SCAN+rVV10's values differed by a median 0.013 eV (1%). But three of those searches ended with another path or site, and had values up to fourfold, or 1.5 eV, apart. RPBE has no dispersion term, so can put a state that dispersion binds, as it does a large adsorbed molecule, far too high. The methods' agreement is therefore also counted without it. A value “on a cluster” is a hybrid's on the slab, corrected to the named method on a cluster that is cut from it, and so isn't independent of that hybrid's."], "members": [{"member": "H₂O", "r²SCAN+rVV10": -0.74, "CCSD(T) on a cluster": -0.65, "HSE06-D3(BJ)": -0.67, "rev-vdW-DF2": -0.66, "RPBE": -0.25, "ωB97M-V on a cluster": -0.67}, {"member": "NH₃", "r²SCAN+rVV10": -0.7, "CCSD(T) on a cluster": -0.61, "HSE06-D3(BJ)": -0.68, "rev-vdW-DF2": -0.67, "RPBE": -0.33, "ωB97M-V on a cluster": -0.62}], "agreement": {"margin": 0.03, "all methods but CCSD(T) on a cluster and RPBE and ωB97M-V on a cluster": {"on_each_member's_sign": {"agree": 2, "disagree": 0}, "on_each_pair's_order": {"agree": 0, "disagree": 0, "too_close_to_tell": 1}}, "all methods": {"on_each_member's_sign": {"agree": 2, "disagree": 0}, "on_each_pair's_order": {"agree": 0, "disagree": 1}}, "HSE06-D3(BJ) against r²SCAN+rVV10": {"on_each_member's_sign": {"agree": 2, "disagree": 0}, "on_each_pair's_order": {"agree": 0, "disagree": 0, "too_close_to_tell": 1}, "mean_difference": 0.045, "mean_absolute_difference_as_percent_of_the_mean_size": 6.2, "mean_absolute_difference_in_changes_between_members_as_percent_of_their_mean_size": 125.0}, "rev-vdW-DF2 against r²SCAN+rVV10": {"on_each_member's_sign": {"agree": 2, "disagree": 0}, "on_each_pair's_order": {"agree": 0, "disagree": 0, "too_close_to_tell": 1}, "mean_difference": 0.055, "mean_absolute_difference_as_percent_of_the_mean_size": 7.6, "mean_absolute_difference_in_changes_between_members_as_percent_of_their_mean_size": 125.0}, "CCSD(T) on a cluster against r²SCAN+rVV10": {"on_each_member's_sign": {"agree": 2, "disagree": 0}, "on_each_pair's_order": {"agree": 1, "disagree": 0}, "mean_difference": 0.09, "mean_absolute_difference_as_percent_of_the_mean_size": 12.5, "mean_absolute_difference_in_changes_between_members_as_percent_of_their_mean_size": 0.0}, "RPBE against r²SCAN+rVV10": {"on_each_member's_sign": {"agree": 2, "disagree": 0}, "on_each_pair's_order": {"agree": 0, "disagree": 1}, "mean_difference": 0.43, "mean_absolute_difference_as_percent_of_the_mean_size": 59.7, "mean_absolute_difference_in_changes_between_members_as_percent_of_their_mean_size": 300.0}, "ωB97M-V on a cluster against r²SCAN+rVV10": {"on_each_member's_sign": {"agree": 2, "disagree": 0}, "on_each_pair's_order": {"agree": 1, "disagree": 0}, "mean_difference": 0.075, "mean_absolute_difference_as_percent_of_the_mean_size": 10.4, "mean_absolute_difference_in_changes_between_members_as_percent_of_their_mean_size": 25.0}}}, {"quantity": "the reaction energy, in eV", "methods_and_checks": ["Plane-wave PAW DFT on slabs in VASP 6.6.1, with no zero-point terms. A learned potential proposed the structures, r²SCAN+rVV10 converged them, and any other method is a single point on those. This sort of step missed our check against measurements. Against 4 measured apparent activation energies, of silanes with silica's OH and of water with Al–CH₃, with zero-point terms added, r²SCAN+rVV10 was off by 0.27 eV on average (31% of their mean size), and too low in 2. On the same structures the error was 0.26 eV (30%) in HSE06-D3(BJ), 0.28 eV (33%) in rev-vdW-DF2, 0.48 eV (56%) in RPBE. Of 5 differences over 0.3 eV between those cases, r²SCAN+rVV10 had the right sign in 3, and was off by 0.45 eV (55%) on average. One reference was measured in supercritical CO₂, and one is our slope through two measured rates. No barrier of a metal precursor, or on a nitride, was checked. As a rough test of energies, one molecule's ligand exchanges in r²SCAN+rVV10 released this share of a whole cycle's measured heat, which includes the film's condensation: 72% for Al₂O₃. These checks, and any counts of repeated searches, are from calculations in our DFT code, another code. On our DFT code's structures for 81 cases, VASP's barriers and energies differed from that code's by a mean 0.016 eV in r²SCAN+rVV10 (1.4% of their mean size), by 0.009 eV or less in HSE06-D3(BJ) and RPBE (under 1%), and by 0.031 eV in rev-vdW-DF2 (3%). In the 38 quickest of 64 cases that were repeated whole, r²SCAN+rVV10's values differed by a median 0.013 eV (1%). But three of those searches ended with another path or site, and had values up to fourfold, or 1.5 eV, apart. RPBE has no dispersion term, so can put a state that dispersion binds, as it does a large adsorbed molecule, far too high. The methods' agreement is therefore also counted without it. A value “on a cluster” is a hybrid's on the slab, corrected to the named method on a cluster that is cut from it, and so isn't independent of that hybrid's."], "members": [{"member": "H₂O", "r²SCAN+rVV10": -0.93, "CCSD(T) on a cluster": -0.86, "HSE06-D3(BJ)": -0.83, "rev-vdW-DF2": -0.85, "RPBE": -0.87, "ωB97M-V on a cluster": -0.88}, {"member": "NH₃", "r²SCAN+rVV10": -0.63, "CCSD(T) on a cluster": -0.58, "HSE06-D3(BJ)": -0.6, "rev-vdW-DF2": -0.61, "RPBE": -0.58, "ωB97M-V on a cluster": -0.58}], "agreement": {"margin": 0.03, "all methods but CCSD(T) on a cluster and RPBE and ωB97M-V on a cluster": {"on_each_member's_sign": {"agree": 2, "disagree": 0}, "on_each_pair's_order": {"agree": 1, "disagree": 0}}, "all methods": {"on_each_member's_sign": {"agree": 2, "disagree": 0}, "on_each_pair's_order": {"agree": 1, "disagree": 0}}, "HSE06-D3(BJ) against r²SCAN+rVV10": {"on_each_member's_sign": {"agree": 2, "disagree": 0}, "on_each_pair's_order": {"agree": 1, "disagree": 0}, "mean_difference": 0.065, "mean_absolute_difference_as_percent_of_the_mean_size": 8.3, "mean_absolute_difference_in_changes_between_members_as_percent_of_their_mean_size": 23.3}, "rev-vdW-DF2 against r²SCAN+rVV10": {"on_each_member's_sign": {"agree": 2, "disagree": 0}, "on_each_pair's_order": {"agree": 1, "disagree": 0}, "mean_difference": 0.05, "mean_absolute_difference_as_percent_of_the_mean_size": 6.4, "mean_absolute_difference_in_changes_between_members_as_percent_of_their_mean_size": 20.0}, "CCSD(T) on a cluster against r²SCAN+rVV10": {"on_each_member's_sign": {"agree": 2, "disagree": 0}, "on_each_pair's_order": {"agree": 1, "disagree": 0}, "mean_difference": 0.06, "mean_absolute_difference_as_percent_of_the_mean_size": 7.7, "mean_absolute_difference_in_changes_between_members_as_percent_of_their_mean_size": 6.7}, "RPBE against r²SCAN+rVV10": {"on_each_member's_sign": {"agree": 2, "disagree": 0}, "on_each_pair's_order": {"agree": 1, "disagree": 0}, "mean_difference": 0.055, "mean_absolute_difference_as_percent_of_the_mean_size": 7.1, "mean_absolute_difference_in_changes_between_members_as_percent_of_their_mean_size": 3.3}, "ωB97M-V on a cluster against r²SCAN+rVV10": {"on_each_member's_sign": {"agree": 2, "disagree": 0}, "on_each_pair's_order": {"agree": 1, "disagree": 0}, "mean_difference": 0.05, "mean_absolute_difference_as_percent_of_the_mean_size": 6.4, "mean_absolute_difference_in_changes_between_members_as_percent_of_their_mean_size": 0.0}}}]}